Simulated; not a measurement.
{"formula": "Zr2PtAl", "space_group": "Amm2", "property": "relaxed structure and formation energy", "method": {"name": "r²SCAN", "program": "dft", "known_error": "On alloys and other crystals with few anions or none in our tests, it missed measured formation enthalpies by 0.05 eV per atom and volumes by 1.5% on average. Its competing phases and elements may have used any of our builds. Put on one zero, their energies agreed within 0.13 meV per atom in nine of ten, but about one magnetic run in fifty ended in another state."}, "notes": ["A learned potential took the relaxation's first steps, and DFT finished it. No distortion of lower symmetry was looked for, except any that an order of spins or orbitals brings, so the crystal may be unstable against one.", "The values with spin–orbit coupling rest on a further run, with no atom moved. All the others leave it out.", "The hull is built from a list of measured and predicted phases of these elements, in the same method. Most of those were relaxed by a learned potential and then loosely by DFT, which in a few left the potential's cell as it was.", "In our tests the cohesive energies of 22 transition metals missed by 0.4 eV per atom on average, and a compound carries its elements' errors in proportion.", "The states at the Fermi level are averaged over about 0.1 eV.", "A label such as Zr1 counts that element's sites, in the structure's order.", "The formation energy is relative to ω-Zr (lower in r²SCAN than its usual form), fcc Pt and fcc Al.", "Our list of phases has no other structure of this formula, so none was compared."], "structure": {"cell": {"a": 4.204, "b": 3.508, "c": 10.539}, "sites": [["Zr", "2a", 0, 0, 0], ["Zr", "2b", 0.5, 0, 0.3017], ["Pt", "2a", 0, 0, 0.7271], ["Al", "2b", 0.5, 0, 0.5756]], "relaxed_in": "r²SCAN", "before_relaxation": {"source": "a calculated one from the Alexandria database", "space_group": "Amm2", "cell": {"a": 4.24, "b": 3.453, "c": 10.676}, "sites": [["Zr", "2a", 0, 0, 0], ["Zr", "2b", 0.5, 0, 0.3084], ["Pt", "2a", 0, 0, 0.726], ["Al", "2b", 0.5, 0, 0.5788]]}}, "values": {"formation_energy_eV_per_atom": -0.795, "energy_above_hull_meV_per_atom": 95, "cohesive_energy_eV_per_atom": 5.96, "band_gap_eV": 0.0, "states_at_fermi_level_per_eV_per_atom": 0.95, "unenhanced_sommerfeld_coefficient_mJ_per_K2_per_mol_of_atoms": 2.24, "density_g_per_cm3": 8.64, "volume_Å3_per_atom": 19.43, "magnetic_order": "none", "formation_energy_with_spin_orbit_eV_per_atom": -0.798, "band_gap_with_spin_orbit_eV": 0.0, "states_at_fermi_level_with_spin_orbit_per_eV_per_atom": 0.9, "dimensions_of_bonding": 3, "is_polar": true, "nearest_neighbours_Å": {"Pt–Al": 2.64, "Zr–Al": 2.85, "Zr–Pt": 2.85}, "neighbours": {"Zr1": "4 Al at 2.85 Å, 3 Pt (1 at 2.88 and 2 at 2.97 Å) and 6 Zr (4 at 3.44 and 2 at 3.51 Å)", "Zr2": "4 Pt at 2.85 Å, 3 Al (1 at 2.89 and 2 at 2.96 Å) and 6 Zr (4 at 3.44 and 2 at 3.51 Å)", "Pt": "2 Al at 2.64 Å and 7 Zr (4 at 2.85, 1 at 2.88 and 2 at 2.97 Å)", "Al": "2 Pt at 2.64 Å and 7 Zr (4 at 2.85, 1 at 2.89 and 2 at 2.96 Å)"}, "shortest_distances_of_other_pairs_Å": {"Pt–Pt": 3.51, "Al–Al": 3.51}, "lowest_mixture_of_other_formulas": [{"formula": "Zr4Al3", "space_group": "P6/mmm", "share_of_atoms": 0.438, "formation_energy_eV_per_atom": -0.512, "structure_is_from": "the Materials Project"}, {"formula": "ZrPt", "space_group": "Cmcm", "share_of_atoms": 0.375, "formation_energy_eV_per_atom": -1.207, "structure_is_from": "the Materials Project"}, {"formula": "ZrPtAl", "space_group": "P-62c", "share_of_atoms": 0.188, "formation_energy_eV_per_atom": -1.139, "structure_is_from": "the Materials Project"}], "energy_above_that_mixture_meV_per_atom": 95}, "notes_on_the_results": {"notes": ["No lower state came from starting with parallel or opposed spins."]}, "run_times": {"relaxation_and_ground_state": ["The learned potential PET-MAD, first guess at the structure, which DFT may not use (4 atoms): 10 s on 4 vCPUs (AMD EPYC).", "r²SCAN single point, 13 runs: from 4 s (4 atoms, 420 k-points, light settings) to 58 s (8 atoms, 210 k-points, spin-polarised, light settings) on 4 vCPUs, summing to 3.6 min.", "r²SCAN single point, 3 runs (8 atoms, 270 k-points, spin-polarised, light settings): 17 to 26 s each on 16 vCPUs (Intel Xeon), summing to 62 s.", "r²SCAN relaxation (4 atoms, 480 k-points, 6 steps): 11 s on 4 vCPUs (AMD EPYC).", "r²SCAN relaxation (4 atoms, 2,700 k-points, 6 steps): 27 s on 16 vCPUs (Intel Xeon).", "r²SCAN single point with band energies (4 atoms, 576 k-points, bands at 446 k-points): 12 s on 4 vCPUs (AMD EPYC).", "r²SCAN single point with density of states (4 atoms, 1,944 k-points): 35 s on 4 vCPUs (Intel Xeon).", "r²SCAN+SOC single point with density of states (4 atoms, 1,944 k-points): 45 s on 16 vCPUs (Intel Xeon).", "Together these used 55 vCPU-minutes."]}}